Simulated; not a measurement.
{"formula": "HfV3O9", "space_group": "Cc", "property": "surface energy and band edges", "of": {"face": "(1 1 1)", "terminations": ["O, with half a plane of O at 0.39 Å and O at 1.53 Å beneath it as cut", "O, with O at 0.19 Å, half a plane of O at 0.42 Å and O at 1.53 Å beneath it as cut"]}, "method": {"name": "r²SCAN+U (U = 1 eV on V) on a slab", "program": "dft"}, "notes": ["The cut isn't flat, but goes round some atoms.", "The cut breaks 4.0 Hf–O (2.06 to 2.10 Å) and 1.0 V–O (1.81 Å) bonds per nm², for the two new faces together.", "The slab's two sides differ, so its energy and stress are their means, and any pair of numbers is in the order of the terminations.", "In the slab, the orbitals that have a U started from the crystal's own filling. The free atoms were slightly shaken. The outer ions' other fillings weren't searched, and one may lie lower.", "The slab is bare and stoichiometric. A learned potential (PET-OMat) chose its cut and starting positions, from which r²SCAN+U relaxed it, with its middle held.", "The values leave out spin–orbit coupling.", "The remaining notes are on the crystal's structure and ground state.", "r²SCAN+U can choose the wrong magnetic order, or give one to a crystal that really has none.", "A U can give moments to a compound with one d electron that really has none, as it does the metal SrVO₃, and VO₂, whose ions really pair."], "caution": "Some of these results are doubtful; see the notes after them.", "structure": {"cell": {"a": 14.562, "b": 7.153, "c": 10.452, "beta": 126.57}, "sites": [["Hf", "4a", 0, 0.2433, 0], ["V", "4a", 0.1284, 0.4064, 0.8181], ["V", "4a", 0.2543, 0.0413, 0.7553], ["V", "4a", 0.3645, 0.3987, 0.6746], ["O", "4a", 0.0259, 0.3536, 0.8425], ["O", "4a", 0.091, 0.4554, 0.1606], ["O", "4a", 0.1451, 0.0828, 0.1007], ["O", "4a", 0.2005, 0.192, 0.8217], ["O", "4a", 0.2467, 0.4907, 0.5038], ["O", "4a", 0.3242, 0.1715, 0.6953], ["O", "4a", 0.3497, 0.1072, 0.4005], ["O", "4a", 0.4042, 0.4695, 0.3333], ["O", "4a", 0.4708, 0.3779, 0.6549]], "relaxed_in": "r²SCAN+U (U = 1 eV on V)", "starting_structure": "a calculated one from the Alexandria database", "slab": {"atoms": 78, "thickness_A": 13.0, "surface_cell": {"a": 8.11, "b": 12.66, "gamma": 78.9}}}, "values": {"mean_surface_energy_J_per_m2": null, "ionisation_energy_eV": null, "electron_affinity_eV": null}, "ground_state": {"method": "r²SCAN+U", "program": "dft", "energy_above_hull_meV_per_atom": 51, "magnetic_order": "ferromagnetic", "kind_of_order_is_decided_in_this_method": false}, "notes_on_the_results": {"notes": ["Those differ slightly, which adds to the error of any difference between the runs, and can by itself fail a check.", "The slab, or the cell that it's set against, may not have kept the crystal's state of spins and orbitals, since the slab has under a quarter of that cell's gap. So its figures are unreliable, and none is given as a value.", "The remaining notes are on the crystal's structure and ground state.", "The magnetic order is undecided, since the lowest states are too close to rank with confidence."], "on_the_method": {"known_error": "None applies, since it gives no value."}}, "run_times": {"this_property": ["The learned potential PET-OMat, first guess at the structure, which DFT may not use (26 atoms): 10 s on 4 vCPUs (Intel Xeon).", "The learned potential PET-OMat, screening and relaxations of candidate slabs, 5 runs: from 2.2 min (at most 96 atoms, 1 face) to 14 min (at most 96 atoms, 12 faces) on 16 vCPUs (AMD EPYC), summing to 30 min.", "r²SCAN+U single point, 3 runs (spin-polarised, cell with vacuum): from 32 min (78 atoms, 16 k-points) to 58 min (78 atoms, 48 k-points) on 32 vCPUs, summing to 2.3 h.", "r²SCAN+U single point (78 atoms, 12 k-points, spin-polarised, cell with vacuum): 49 min on 16 vCPUs (AMD EPYC).", "r²SCAN+U single point, 17 runs (spin-polarised): from 29 s (26 atoms, 72 k-points) to 36 min (78 atoms, 42 k-points, cell with vacuum) on 16 vCPUs (AMD EPYC), summing to 2.2 h.", "r²SCAN+U single point (130 atoms, 35 k-points, spin-polarised, cell with vacuum): 44 min on 32 vCPUs (AMD EPYC).", "r²SCAN+U relaxation in a fixed cell, 5 runs (spin-polarised): from 2.6 min (26 atoms, 96 k-points, 9 steps) to 7.4 min (78 atoms, 15 k-points, cell with vacuum, 6 steps) on 16 vCPUs (AMD EPYC), summing to 25 min.", "r²SCAN+U relaxation in a fixed cell (52 atoms, 9 k-points, spin-polarised, cell with vacuum, 21 steps): 76 min on 16 vCPUs (AMD EPYC).", "r²SCAN+U single point with band energies, 2 runs (spin-polarised): 22 s (26 atoms, 45 k-points, bands at 1 k-point) and 4.5 min (78 atoms, 16 k-points, bands at 17 k-points, cell with vacuum) on 16 vCPUs (AMD EPYC).", "r²SCAN+U single point with band energies (26 atoms, 18 k-points, bands at 1 k-point, spin-polarised): 33 s on 4 vCPUs (AMD EPYC).", "HSE06 single point with band energies (26 atoms, 18 k-points, bands at 2 k-points, spin-polarised): 91 s on 16 vCPUs (AMD EPYC).", "HSE06 single point, unfinished (52 atoms, 4 k-points, spin-polarised, cell with vacuum): 20 h on 16 vCPUs (AMD EPYC).", "Together these used 502 vCPU-hours.", "These runs were for 5 cuts of its faces together."]}}